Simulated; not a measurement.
{"formula": "Ti4BBi2", "space_group": "I4/mcm", "property": "relaxed structure and formation energy", "method": {"name": "r²SCAN", "program": "dft", "known_error": "On compounds other than oxides and halides in our tests, it missed measured formation enthalpies by 0.06 eV per atom and volumes by 1.6% on average. Its competing phases and elements may have used any of our builds. Put on one zero, their energies agreed within 0.13 meV per atom in nine of ten, but about one magnetic run in fifty ended in another state."}, "notes": ["A learned potential took the relaxation's first steps, and DFT finished it. No distortion of lower symmetry was looked for, except any that an order of spins or orbitals brings, so the crystal may be unstable against one.", "The hull is built from a list of measured and predicted phases of these elements, in the same method. Most of those were relaxed by a learned potential and then loosely by DFT, which in a few left the potential's cell as it was.", "In our tests the cohesive energies of 22 transition metals missed by 0.4 eV per atom on average, and a compound carries its elements' errors in proportion.", "Without spin–orbit coupling, which lowers free atoms of Tl, Pb, Bi and Po, the cohesive energy is too high.", "The states at the Fermi level are averaged over about 0.1 eV.", "The formation energy is relative to ω-Ti (lower in r²SCAN than its usual form), α-rhombohedral B and rhombohedral Bi."], "caution": "Some of these results are doubtful; see the notes after them.", "values": {"formation_energy_eV_per_atom": -0.425, "energy_above_hull_meV_per_atom": 15, "cohesive_energy_eV_per_atom": 4.64, "band_gap_eV": 0.0, "states_at_fermi_level_per_eV_per_atom": 0.61, "unenhanced_sommerfeld_coefficient_mJ_per_K2_per_mol_of_atoms": 1.43, "density_g_per_cm3": 7.94, "volume_Å3_per_atom": 18.53, "magnetic_order": "antiferromagnetic", "kind_of_order_is_decided_in_this_method": false, "net_moment_μB_per_formula_unit": 0.0, "formation_energy_with_spin_orbit_eV_per_atom": -0.402, "band_gap_with_spin_orbit_eV": 0.0, "states_at_fermi_level_with_spin_orbit_per_eV_per_atom": 0.58, "dimensions_of_bonding": 3, "is_polar": false, "nearest_neighbours_Å": {"Ti–B": 2.38, "Ti–Bi": 2.88}, "neighbours": {"Ti": "2 B at 2.38 Å (61° apart), 6 Ti (2 at 2.84, 2 at 2.90 and 2 at 2.91 Å) and 4 Bi (1 at 2.88, 1 at 2.98 and 2 at 3.09 Å)", "B": "8 Ti at 2.38 Å and 2 B at 2.40 Å", "Bi": "8 Ti (2 at 2.88, 2 at 2.98 and 4 at 3.09 Å)"}, "shortest_distances_of_other_pairs_Å": {"Bi–Bi": 3.82}, "lowest_mixture_of_other_formulas": [{"formula": "Ti2Bi", "space_group": "I4/mmm", "share_of_atoms": 0.429, "formation_energy_eV_per_atom": -0.248, "structure_is_from": "the Materials Project"}, {"formula": "Ti5Bi4", "space_group": "I4/m", "share_of_atoms": 0.321, "formation_energy_eV_per_atom": -0.259, "structure_is_from": "Alexandria"}, {"formula": "Ti3B4", "space_group": "Immm", "share_of_atoms": 0.25, "formation_energy_eV_per_atom": -0.993, "structure_is_from": "the Materials Project"}], "energy_above_that_mixture_meV_per_atom": 13}, "structure": {"cell": {"a": 10.391, "c": 4.806}, "sites": [["Ti", "16k", 0.0732, 0.184, 0], ["B", "4a", 0, 0, 0.25], ["Bi", "8h", 0.1426, 0.6426, 0]], "relaxed_in": "r²SCAN", "before_relaxation": {"source": "a calculated one from the Alexandria database", "space_group": "I4/mcm", "cell": {"a": 10.378, "c": 4.849}, "sites": [["Ti", "16k", 0.0731, 0.1829, 0], ["B", "4a", 0, 0, 0.25], ["Bi", "8h", 0.1414, 0.6414, 0]]}}, "notes_on_the_results": {"notes": ["The values with spin–orbit coupling rest on a further run, with no atom moved and the spins started along c. All the others leave it out. In our tests on four compounds of Pb, formation energies lay 0.12 eV per atom below measured enthalpies on average without the coupling, and 0.03 below with it. The coupling's change in the states at the Fermi level is only rough, above all near a band's edge, since its tetrahedra aren't corrected for the bands' curvature.", "The crystal lies 15 meV per atom above another structure of this formula, one built by analogy with a form of Ti₄BeBi₂, in space group I4/m. That structure has a formation energy of −0.439 eV per atom and 18.5 Å³ per atom, and is listed with 14 atoms in its primitive cell. On its own mesh of k-points, that structure's gap is zero in r²SCAN (a full calculation may find another magnetic order, and a gap that differs by about 1 eV).", "The relaxed crystal is itself among the listed phases, one from Alexandria.", "The magnetic order is undecided, since the lowest states are too close to rank with confidence. DFT often gives a metal weak moments that the real one lacks, so this one's may not be real."]}, "run_times": {"relaxation_and_ground_state": ["The learned potential PET-MAD, first guess at the structure, which DFT may not use (14 atoms): 12 s on 4 vCPUs (Intel Xeon).", "r²SCAN single point, 3 runs (14 atoms): from 8 s (160 k-points, light settings) to 15 s (160 k-points, spin-polarised, light settings) on 4 vCPUs (AMD EPYC), summing to 33 s.", "r²SCAN single point, 31 runs (spin-polarised): from 9 s to 36 s (both of those: 14 atoms, 160 k-points, light settings) on 16 vCPUs (AMD EPYC), summing to 11 min.", "r²SCAN relaxation, 3 runs (spin-polarised): from 19 s (28 atoms, 72 k-points, 4 steps) to 25 s (28 atoms, 72 k-points, 6 steps) on 16 vCPUs (AMD EPYC), summing to 64 s.", "r²SCAN single point, 4 runs (14 atoms, 160 k-points, spin-polarised, light settings): 32 s to 2.8 min each on 16 vCPUs (AMD EPYC), summing to 5.4 min.", "r²SCAN single point with band energies (28 atoms, 180 k-points, bands at 72 k-points, spin-polarised): 73 s on 16 vCPUs (AMD EPYC).", "r²SCAN single point with density of states (28 atoms, 32 k-points, 256-point k-mesh for the density of states, spin-polarised): 20 s on 16 vCPUs (AMD EPYC).", "r²SCAN+SOC single point with density of states (28 atoms, 32 k-points, 256-point k-mesh for the density of states): 77 s on 16 vCPUs (AMD EPYC).", "Together these used 5.5 vCPU-hours."]}}